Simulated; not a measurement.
{"formula": "Pd6Pt5Cu", "space_group": "Cmmm", "property": "electric field gradients and quadrupole couplings", "method": {"name": "r²SCAN", "program": "dft", "known_error": "In our tests on 74 crystals, 83 quadrupole couplings of various elements lay typically 10% from the measured ones, and within 25% four times in five, though small ones can be far off."}, "notes": ["Spin–orbit coupling is left out, which can move the gradients at and beside Pt. In our tests it moved some heavy elements' by next to nothing, and Bi's in Bi₂Se₃ by over half."], "caution": "Some of these results are doubtful; see the notes after them.", "values": {"sites": null}, "structure": {"cell": {"a": 3.916, "b": 11.671, "c": 7.769}, "sites": [["Pd", "4k", 0, 0, 0.2569], ["Pd", "8n", 0, 0.3344, 0.2558], ["Pt", "2b", 0.5, 0, 0], ["Pt", "4i", 0, 0.165, 0], ["Pt", "4j", 0, 0.1632, 0.5], ["Cu", "2c", 0.5, 0, 0.5]], "relaxed_in": "r²SCAN", "starting_structure": "a calculated one from the Alexandria database"}, "ground_state": {"method": "r²SCAN", "program": "dft", "energy_above_hull_meV_per_atom": 22, "magnetic_order": "none"}, "notes_on_the_results": {"notes": ["The gradients are for atoms at rest. Vzz is the tensor's principal value of largest size, in 10²¹ V/m², and η its asymmetry. A site's number counts its element's sites in the structure's order. None is given as a value, since a gradient at Pt didn't settle.", "At Pt1, Vzz = −2.99 along c and η = 0.45. A coarser mesh of k-points changes it by 22%.", "The gradient at Pt2 didn't settle, since its Vzz of about +0.94 changes by 0.51 on a coarser mesh of k-points.", "At Pt3, Vzz = +4.14 along c and η = 0.04. A coarser mesh of k-points changes it by 6%.", "By Löwdin's projections, Pt1's d orbitals hold 8.98 electrons, and dxy + dx²−y² − (dxz + dyz)/2 − dz² is −0.11, with z along the axis of Vzz; Pt3's d orbitals hold 9.00 electrons, and dxy + dx²−y² − (dxz + dyz)/2 − dz² is +0.08, with z along the axis of Vzz. These counts move charge from anions to cations, so they compare only between sites with like neighbours, and to about 0.03 electron. A positive imbalance makes Vzz more positive, but uneven p orbitals, which aren't counted, often outweigh it.", "Vzz at other sites: Pd1 −4.09, Pd2 −2.43, Cu −0.75.", "At another element's site that isn't called unsure, a coarser mesh of k-points may change the gradient by up to a quarter, or by 0.04 × 10²¹ V/m² where it is small."]}, "run_times": {"this_property": ["r²SCAN single point with electric field gradients, 2 runs (12 atoms, 800 eV cutoff): 34 s (540 k-points) and 54 s (1,024 k-points) on 16 vCPUs (AMD EPYC).", "r²SCAN single point (12 atoms, 540 k-points): 32 s on 16 vCPUs (AMD EPYC).", "Together these used 32 vCPU-minutes."]}}